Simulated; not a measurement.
{"series": "Ions by the loss of Cl from MH2Cl2, in the gas", "what_changes": "the central atom, M", "about": "These values are gathered from the members' own records, and the series may have further members that aren't given here. A pair of members is compared in the methods that have both. The methods disagree on it if two put it in opposite orders, each by more than any stated margin, and it's otherwise too close to tell if one is within that margin. Signs are counted likewise. A percentage is null where the mean size is within the margin. Agreement between methods doesn't show that they're right.", "quantities": [{"quantity": "the threshold at 0 K of dissociative attachment, with the electron on what is lost, in eV", "methods_and_checks": ["A threshold is the least energy that an electron has to bring for the parts at rest, with no barrier or resonance calculated, and a negative one means that the step gives out energy. Single points in PySCF, in a triple-zeta basis with diffuse functions (quadruple zeta for CCSD(T)), on ωB97X-D3(BJ) structures, with a shared spin–orbit shift and, unless the value is vertical, zero-point energy. A member may never have been made. Each ion has the lowest form that any start reached. Other isomers weren't searched for, and may lie lower. Thresholds of attachment aren't checked against measurements."], "members": [{"member": "e⁻ + TiH2Cl2 → TiH2Cl + Cl⁻", "ωB97M-V": 0.63, "PBE0-D3(BJ)": 0.79, "r²SCAN-D4": 1.05, "B2GP-PLYP-D3(BJ)": 0.92, "CCSD(T)": 0.95}, {"member": "e⁻ + ZrH2Cl2 → ZrH2Cl + Cl⁻", "note": "ZrH2Cl keeps 1 imaginary mode, of up to 67i cm⁻¹, which pushing the atoms that way didn't remove.", "ωB97M-V": 1.61, "PBE0-D3(BJ)": 1.65, "r²SCAN-D4": 1.67, "B2GP-PLYP-D3(BJ)": 1.73, "CCSD(T)": 1.7}, {"member": "e⁻ + HfH2Cl2 → HfH2Cl + Cl⁻", "ωB97M-V": 1.95, "PBE0-D3(BJ)": 1.95, "r²SCAN-D4": 1.97, "B2GP-PLYP-D3(BJ)": 2.04, "CCSD(T)": 1.99}, {"member": "e⁻ + TaH2Cl2 → TaH2Cl + Cl⁻", "ωB97M-V": 1.45, "PBE0-D3(BJ)": 1.47, "r²SCAN-D4": 1.51, "B2GP-PLYP-D3(BJ)": 1.58, "CCSD(T)": 1.49}, {"member": "e⁻ + MoH2Cl2 → MoH2Cl + Cl⁻", "ωB97M-V": 0.36, "PBE0-D3(BJ)": 0.44, "r²SCAN-D4": 0.53, "B2GP-PLYP-D3(BJ)": 0.52, "CCSD(T)": 0.45}, {"member": "e⁻ + WH2Cl2 → WH2Cl + Cl⁻", "ωB97M-V": 0.88, "PBE0-D3(BJ)": 0.92, "r²SCAN-D4": 0.99, "B2GP-PLYP-D3(BJ)": 1.01, "CCSD(T)": 0.88}, {"member": "e⁻ + RuH2Cl2 → RuH2Cl + Cl⁻", "note": "One start of RuH2Cl rearranged or fell apart, and ended 0.3 eV lower in the search's def2-SVP. The values are for the intact form.", "ωB97M-V": 0.03, "PBE0-D3(BJ)": 0.31, "r²SCAN-D4": 0.49, "B2GP-PLYP-D3(BJ)": 0.27, "CCSD(T)": 0.26}, {"member": "e⁻ + IrH2Cl2 → IrH2Cl + Cl⁻", "ωB97M-V": -0.21, "PBE0-D3(BJ)": 0.0, "r²SCAN-D4": 0.11, "B2GP-PLYP-D3(BJ)": -0.11, "CCSD(T)": -0.18}, {"member": "e⁻ + CH2Cl2 → CH2Cl + Cl⁻", "ωB97M-V": -0.22, "PBE0-D3(BJ)": -0.22, "r²SCAN-D4": -0.39, "B2GP-PLYP-D3(BJ)": -0.27, "CCSD(T)": -0.21}, {"member": "e⁻ + SiH2Cl2 → SiH2Cl + Cl⁻", "ωB97M-V": 1.19, "PBE0-D3(BJ)": 1.1, "r²SCAN-D4": 1.04, "B2GP-PLYP-D3(BJ)": 1.14, "CCSD(T)": 1.19}, {"member": "e⁻ + GeH2Cl2 → GeH2Cl + Cl⁻", "ωB97M-V": 0.48, "PBE0-D3(BJ)": 0.52, "r²SCAN-D4": 0.45, "B2GP-PLYP-D3(BJ)": 0.55, "CCSD(T)": 0.56}, {"member": "e⁻ + SnH2Cl2 → SnH2Cl + Cl⁻", "ωB97M-V": 0.31, "PBE0-D3(BJ)": 0.33, "r²SCAN-D4": 0.27, "B2GP-PLYP-D3(BJ)": 0.35, "CCSD(T)": 0.38}], "agreement": {"margin": 0.05, "all methods": {"on_each_member's_sign": {"agree": 10, "disagree": 1, "too_close_to_tell": 1}, "on_each_pair's_order": {"agree": 57, "disagree": 3, "too_close_to_tell": 6}}, "PBE0-D3(BJ) against ωB97M-V": {"on_each_member's_sign": {"agree": 10, "disagree": 0, "too_close_to_tell": 2}, "on_each_pair's_order": {"agree": 63, "disagree": 0, "too_close_to_tell": 3}, "mean_difference": 0.0667, "mean_absolute_difference_as_percent_of_the_mean_size": 10.5, "mean_absolute_difference_in_changes_between_members_as_percent_of_their_mean_size": 13.2}, "r²SCAN-D4 against ωB97M-V": {"on_each_member's_sign": {"agree": 10, "disagree": 1, "too_close_to_tell": 1}, "on_each_pair's_order": {"agree": 57, "disagree": 3, "too_close_to_tell": 6}, "mean_difference": 0.102, "mean_absolute_difference_as_percent_of_the_mean_size": 21.6, "mean_absolute_difference_in_changes_between_members_as_percent_of_their_mean_size": 28.2}, "B2GP-PLYP-D3(BJ) against ωB97M-V": {"on_each_member's_sign": {"agree": 11, "disagree": 0, "too_close_to_tell": 1}, "on_each_pair's_order": {"agree": 63, "disagree": 0, "too_close_to_tell": 3}, "mean_difference": 0.106, "mean_absolute_difference_as_percent_of_the_mean_size": 15.8, "mean_absolute_difference_in_changes_between_members_as_percent_of_their_mean_size": 13.6}, "CCSD(T) against ωB97M-V": {"on_each_member's_sign": {"agree": 11, "disagree": 0, "too_close_to_tell": 1}, "on_each_pair's_order": {"agree": 63, "disagree": 1, "too_close_to_tell": 2}, "mean_difference": 0.0833, "mean_absolute_difference_as_percent_of_the_mean_size": 10.7, "mean_absolute_difference_in_changes_between_members_as_percent_of_their_mean_size": 11.7}}}, {"quantity": "the threshold at 0 K of dissociative ionisation, in eV", "methods_and_checks": ["A threshold is the least energy that an electron has to bring for the parts at rest, with no barrier or resonance calculated, and a negative one means that the step gives out energy. Single points in PySCF, in a triple-zeta basis with diffuse functions (quadruple zeta for CCSD(T)), on ωB97X-D3(BJ) structures, with a shared spin–orbit shift and, unless the value is vertical, zero-point energy. A member may never have been made. Each ion has the lowest form that any start reached. Other isomers weren't searched for, and may lie lower. The check that follows covers only the members that are marked as within it. On 16 measured thresholds of dissociative ionisation (of halomethanes, three hydrides and three carbonyls), ωB97M-V is off by a mean of 0.25 eV (2.1%), which passes the limit of 3% that was set beforehand, as do its trends."], "members": [{"member": "e⁻ + TiH2Cl2 → TiH2Cl⁺ (rearranged) + Cl + 2 e⁻", "note": "TiH2Cl⁺ has 1 new H–H contact at a bonding distance (0.77 Å). So this value isn't comparable with an intact ion's. ωB97M-V is 0.45 eV from CCSD(T) for this value, so the main value is unsure. CCSD(T) is unsure, since its triples move it by 0.69 eV for this value.", "ωB97M-V": 11.62, "PBE0-D3(BJ)": 11.68, "r²SCAN-D4": 12.13, "B2GP-PLYP-D3(BJ)": 11.8, "CCSD(T)": 12.07}, {"member": "e⁻ + ZrH2Cl2 → ZrH2Cl⁺ + Cl + 2 e⁻", "ωB97M-V": 12.69, "PBE0-D3(BJ)": 12.65, "r²SCAN-D4": 12.73, "B2GP-PLYP-D3(BJ)": 12.73, "CCSD(T)": 12.71}, {"member": "e⁻ + HfH2Cl2 → HfH2Cl⁺ + Cl + 2 e⁻", "ωB97M-V": 12.94, "PBE0-D3(BJ)": 12.87, "r²SCAN-D4": 13.0, "B2GP-PLYP-D3(BJ)": 12.95, "CCSD(T)": 12.93}, {"member": "e⁻ + TaH2Cl2 → TaH2Cl⁺ + Cl + 2 e⁻", "ωB97M-V": 12.79, "PBE0-D3(BJ)": 12.75, "r²SCAN-D4": 12.82, "B2GP-PLYP-D3(BJ)": 12.78, "CCSD(T)": 12.78}, {"member": "e⁻ + MoH2Cl2 → MoH2Cl⁺ (rearranged) + Cl + 2 e⁻", "note": "MoH2Cl⁺ has 1 new H–H contact at a bonding distance (0.78 Å). So this value isn't comparable with an intact ion's.", "ωB97M-V": 11.98, "PBE0-D3(BJ)": 12.01, "r²SCAN-D4": 12.31, "B2GP-PLYP-D3(BJ)": 12.02, "CCSD(T)": 12.02}, {"member": "e⁻ + WH2Cl2 → WH2Cl⁺ + Cl + 2 e⁻", "ωB97M-V": 12.89, "PBE0-D3(BJ)": 12.87, "r²SCAN-D4": 12.98, "B2GP-PLYP-D3(BJ)": 12.89, "CCSD(T)": 12.83}, {"member": "e⁻ + RuH2Cl2 → RuH2Cl⁺ (rearranged) + Cl + 2 e⁻", "note": "RuH2Cl⁺ has 1 new H–H contact at a bonding distance (0.78 Å). So this value isn't comparable with an intact ion's. The triplet of RuH2Cl⁺ lies too close to its quintet to be sure of its spin.", "ωB97M-V": 11.86, "PBE0-D3(BJ)": 11.96, "r²SCAN-D4": 12.33, "B2GP-PLYP-D3(BJ)": 11.94, "CCSD(T)": 11.97}, {"member": "e⁻ + IrH2Cl2 → IrH2Cl⁺ + Cl + 2 e⁻", "ωB97M-V": 12.49, "PBE0-D3(BJ)": 12.54, "r²SCAN-D4": 12.64, "B2GP-PLYP-D3(BJ)": 12.46, "CCSD(T)": 12.46}, {"member": "e⁻ + CH2Cl2 → CH2Cl⁺ + Cl + 2 e⁻", "note": "It's within the check.", "ωB97M-V": 12.03, "PBE0-D3(BJ)": 12.15, "r²SCAN-D4": 12.12, "B2GP-PLYP-D3(BJ)": 11.96, "CCSD(T)": 12.02}, {"member": "e⁻ + SiH2Cl2 → SiH2Cl⁺ + Cl + 2 e⁻", "ωB97M-V": 12.53, "PBE0-D3(BJ)": 12.59, "r²SCAN-D4": 12.65, "B2GP-PLYP-D3(BJ)": 12.47, "CCSD(T)": 12.56}, {"member": "e⁻ + GeH2Cl2 → GeH2Cl⁺ + Cl + 2 e⁻", "ωB97M-V": 12.01, "PBE0-D3(BJ)": 12.05, "r²SCAN-D4": 12.13, "B2GP-PLYP-D3(BJ)": 11.99, "CCSD(T)": 12.05}, {"member": "e⁻ + SnH2Cl2 → SnH2Cl⁺ + Cl + 2 e⁻", "ωB97M-V": 11.72, "PBE0-D3(BJ)": 11.7, "r²SCAN-D4": 11.79, "B2GP-PLYP-D3(BJ)": 11.67, "CCSD(T)": 11.74}], "agreement": {"margin": 0.05, "all methods": {"on_each_member's_sign": {"agree": 12, "disagree": 0}, "on_each_pair's_order": {"agree": 51, "disagree": 5, "too_close_to_tell": 10}}, "PBE0-D3(BJ) against ωB97M-V": {"on_each_member's_sign": {"agree": 12, "disagree": 0}, "on_each_pair's_order": {"agree": 59, "disagree": 0, "too_close_to_tell": 7}, "mean_difference": 0.0225, "mean_absolute_difference_as_percent_of_the_mean_size": 0.4, "mean_absolute_difference_in_changes_between_members_as_percent_of_their_mean_size": 12.6}, "r²SCAN-D4 against ωB97M-V": {"on_each_member's_sign": {"agree": 12, "disagree": 0}, "on_each_pair's_order": {"agree": 55, "disagree": 3, "too_close_to_tell": 8}, "mean_difference": 0.173, "mean_absolute_difference_as_percent_of_the_mean_size": 1.4, "mean_absolute_difference_in_changes_between_members_as_percent_of_their_mean_size": 31.1}, "B2GP-PLYP-D3(BJ) against ωB97M-V": {"on_each_member's_sign": {"agree": 12, "disagree": 0}, "on_each_pair's_order": {"agree": 57, "disagree": 1, "too_close_to_tell": 8}, "mean_difference": 0.00917, "mean_absolute_difference_as_percent_of_the_mean_size": 0.4, "mean_absolute_difference_in_changes_between_members_as_percent_of_their_mean_size": 13.7}, "CCSD(T) against ωB97M-V": {"on_each_member's_sign": {"agree": 12, "disagree": 0}, "on_each_pair's_order": {"agree": 53, "disagree": 2, "too_close_to_tell": 11}, "mean_difference": 0.0492, "mean_absolute_difference_as_percent_of_the_mean_size": 0.6, "mean_absolute_difference_in_changes_between_members_as_percent_of_their_mean_size": 20.4}}}, {"quantity": "the threshold at 0 K of dissociative attachment, with the electron on what remains, in eV", "methods_and_checks": ["A threshold is the least energy that an electron has to bring for the parts at rest, with no barrier or resonance calculated, and a negative one means that the step gives out energy. Single points in PySCF, in a triple-zeta basis with diffuse functions (quadruple zeta for CCSD(T)), on ωB97X-D3(BJ) structures, with a shared spin–orbit shift and, unless the value is vertical, zero-point energy. A member may never have been made. Each ion has the lowest form that any start reached. Other isomers weren't searched for, and may lie lower. Thresholds of attachment aren't checked against measurements."], "members": [{"member": "e⁻ + TiH2Cl2 → TiH2Cl⁻ + Cl", "note": "ωB97M-V is 0.41 eV from CCSD(T) for this value, so the main value is unsure. CCSD(T) is unsure, since its triples move it by 0.62 eV for this value.", "ωB97M-V": 2.61, "PBE0-D3(BJ)": 2.75, "r²SCAN-D4": 3.12, "B2GP-PLYP-D3(BJ)": 2.95, "CCSD(T)": 3.01}, {"member": "e⁻ + ZrH2Cl2 → ZrH2Cl⁻ + Cl", "note": "The singlet of ZrH2Cl⁻ lies too close to its triplet to be sure of its spin.", "ωB97M-V": 4.13, "PBE0-D3(BJ)": 4.06, "r²SCAN-D4": 4.1, "B2GP-PLYP-D3(BJ)": 4.26, "CCSD(T)": 4.19}, {"member": "e⁻ + HfH2Cl2 → HfH2Cl⁻ + Cl", "note": "In ωB97M-V, HfH2Cl⁻ is a mixture of spins (⟨S²⟩ is 0.19, against 0.00 for a pure singlet), and no energy is corrected for that.", "ωB97M-V": 4.75, "PBE0-D3(BJ)": 4.72, "r²SCAN-D4": 4.75, "B2GP-PLYP-D3(BJ)": 4.85, "CCSD(T)": 4.62}, {"member": "e⁻ + TaH2Cl2 → TaH2Cl⁻ + Cl", "note": "The doublet of TaH2Cl⁻ lies too close to its quartet to be sure of its spin.", "ωB97M-V": 4.0, "PBE0-D3(BJ)": 3.89, "r²SCAN-D4": 3.99, "B2GP-PLYP-D3(BJ)": 4.13, "CCSD(T)": 3.97}, {"member": "e⁻ + MoH2Cl2 → MoH2Cl⁻ + Cl", "ωB97M-V": 1.99, "PBE0-D3(BJ)": 2.03, "r²SCAN-D4": 2.22, "B2GP-PLYP-D3(BJ)": 2.13, "CCSD(T)": 1.93}, {"member": "e⁻ + WH2Cl2 → WH2Cl⁻ + Cl", "ωB97M-V": 2.94, "PBE0-D3(BJ)": 2.89, "r²SCAN-D4": 3.06, "B2GP-PLYP-D3(BJ)": 3.05, "CCSD(T)": 2.8}, {"member": "e⁻ + RuH2Cl2 → RuH2Cl⁻ + Cl", "ωB97M-V": 1.23, "PBE0-D3(BJ)": 1.54, "r²SCAN-D4": 1.78, "B2GP-PLYP-D3(BJ)": 1.43, "CCSD(T)": 1.38}, {"member": "e⁻ + IrH2Cl2 → IrH2Cl⁻ + Cl", "ωB97M-V": 0.82, "PBE0-D3(BJ)": 1.06, "r²SCAN-D4": 1.23, "B2GP-PLYP-D3(BJ)": 0.87, "CCSD(T)": 0.8}, {"member": "e⁻ + CH2Cl2 → CH2Cl⁻ + Cl", "ωB97M-V": 2.7, "PBE0-D3(BJ)": 2.82, "r²SCAN-D4": 2.73, "B2GP-PLYP-D3(BJ)": 2.69, "CCSD(T)": 2.65}, {"member": "e⁻ + SiH2Cl2 → SiH2Cl⁻ + Cl", "ωB97M-V": 2.85, "PBE0-D3(BJ)": 2.86, "r²SCAN-D4": 2.92, "B2GP-PLYP-D3(BJ)": 2.91, "CCSD(T)": 2.86}, {"member": "e⁻ + GeH2Cl2 → GeH2Cl⁻ + Cl", "ωB97M-V": 1.73, "PBE0-D3(BJ)": 1.8, "r²SCAN-D4": 1.79, "B2GP-PLYP-D3(BJ)": 1.81, "CCSD(T)": 1.77}, {"member": "e⁻ + SnH2Cl2 → SnH2Cl⁻ + Cl", "ωB97M-V": 1.35, "PBE0-D3(BJ)": 1.36, "r²SCAN-D4": 1.36, "B2GP-PLYP-D3(BJ)": 1.32, "CCSD(T)": 1.32}], "agreement": {"margin": 0.05, "all methods": {"on_each_member's_sign": {"agree": 12, "disagree": 0}, "on_each_pair's_order": {"agree": 59, "disagree": 5, "too_close_to_tell": 2}}, "PBE0-D3(BJ) against ωB97M-V": {"on_each_member's_sign": {"agree": 12, "disagree": 0}, "on_each_pair's_order": {"agree": 63, "disagree": 1, "too_close_to_tell": 2}, "mean_difference": 0.0567, "mean_absolute_difference_as_percent_of_the_mean_size": 3.9, "mean_absolute_difference_in_changes_between_members_as_percent_of_their_mean_size": 10.0}, "r²SCAN-D4 against ωB97M-V": {"on_each_member's_sign": {"agree": 12, "disagree": 0}, "on_each_pair's_order": {"agree": 61, "disagree": 4, "too_close_to_tell": 1}, "mean_difference": 0.163, "mean_absolute_difference_as_percent_of_the_mean_size": 6.5, "mean_absolute_difference_in_changes_between_members_as_percent_of_their_mean_size": 15.8}, "B2GP-PLYP-D3(BJ) against ωB97M-V": {"on_each_member's_sign": {"agree": 12, "disagree": 0}, "on_each_pair's_order": {"agree": 63, "disagree": 2, "too_close_to_tell": 1}, "mean_difference": 0.108, "mean_absolute_difference_as_percent_of_the_mean_size": 4.4, "mean_absolute_difference_in_changes_between_members_as_percent_of_their_mean_size": 7.3}, "CCSD(T) against ωB97M-V": {"on_each_member's_sign": {"agree": 12, "disagree": 0}, "on_each_pair's_order": {"agree": 61, "disagree": 5}, "mean_difference": 0.0167, "mean_absolute_difference_as_percent_of_the_mean_size": 3.6, "mean_absolute_difference_in_changes_between_members_as_percent_of_their_mean_size": 10.2}}}]}